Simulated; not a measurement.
{"formula": "MgTe", "space_group": "P6_3mc", "property": "surface energy and band edges", "of": {"face": "(1 0 -1 0)", "termination": "MgTe, with MgTe at 1.32 Å beneath it as cut"}, "method": {"name": "r²SCAN+rVV10 on a slab, with HSE06 for the band edges that are marked so", "program": "dft", "known_error": "In our tests on ten faces, ionisation energies were on average 0.4 eV off in HSE06 and 0.8 in r²SCAN, and up to 1.1 and 1.7 too low (MgO), and seven faces' affinities 0.3 and 0.4 eV off on average, and up to 0.9 and 1.2; the surface energy is untested."}, "notes": ["The band edges are the crystal's own, and leave out the face's states in the gap.", "The cut breaks 5.9 Mg–Te (2.79 Å) bonds per nm², for the two new faces together.", "The slab is bare and stoichiometric. A learned potential (PET-OMat) chose its cut and starting positions, from which r²SCAN+rVV10 relaxed it, with its middle held. A reconstruction may have been missed.", "The remaining notes are on the crystal's structure and ground state.", "The gap in r²SCAN+rVV10 is typically 20 to 30% too narrow, by our tests.", "With spin–orbit coupling a gap in r²SCAN+rVV10 is usually too narrow, so it needn't be nearer the real one than the gap without."], "structure": {"cell": {"a": 4.559, "c": 7.426}, "sites": [["Mg", "2b", "1/3", "2/3", 0], ["Te", "2b", "1/3", "2/3", 0.3762]], "relaxed_in": "r²SCAN+rVV10", "starting_structure": "a measured one from the Crystallography Open Database", "slab": {"atoms": 24, "thickness_A": 23.7, "surface_cell": {"a": 4.56, "b": 7.43, "gamma": 90.0}}}, "values": {"surface_energy_J_per_m2": 0.43, "ionisation_energy_eV": 6.21, "electron_affinity_eV": 3.05, "ionisation_energy_hse06_eV": 6.43, "electron_affinity_hse06_eV": 3.05, "gap_at_face_eV": 3.02, "filled_surface_states_above_valence_top_eV": 0.14, "tensile_surface_stress_averaged_over_directions_N_per_m": 0.1, "outer_atoms_move_out_from_slab_middle_A": {"Mg": -0.64, "Te": 0.21}}, "ground_state": {"method": "r²SCAN+rVV10", "program": "dft", "energy_above_hull_meV_per_atom": 0, "magnetic_order": "none"}, "notes_on_the_results": {"notes": ["The values leave out spin–orbit coupling, which takes the crystal's gap from 3.16 to 2.90 eV, and can move both band edges."]}, "run_times": {"this_property": ["The learned potential PET-OMat, first guess at the structure, which DFT may not use (4 atoms): 8 s on 4 vCPUs (AMD EPYC).", "The learned potential PET-OMat, screening and relaxations of candidate slabs, 3 runs (at most 128 atoms): from 19 s (1 face) to 2.5 min (12 faces) on 16 vCPUs (AMD EPYC), summing to 3.5 min.", "r²SCAN+rVV10 relaxation in a fixed cell, 6 runs (cell with vacuum): from 44 s (16 atoms, 12 k-points, 4 steps) to 8.2 min (44 atoms, 6 k-points, 5 steps) on 16 vCPUs, summing to 20 min.", "r²SCAN+rVV10 single point, 9 runs: from 9 s (4 atoms, 99 k-points) to 2.0 min (28 atoms, 9 k-points, cell with vacuum) on 4 vCPUs (AMD EPYC), summing to 7.8 min.", "r²SCAN+rVV10 single point, 3 runs (cell with vacuum): from 28 s (28 atoms, 6 k-points) to 97 s (44 atoms, 6 k-points) on 16 vCPUs, summing to 3.2 min.", "r²SCAN+rVV10 single point with band energies, 3 runs (cell with vacuum): from 79 s (24 atoms, 15 k-points, bands at 22 k-points) to 5.4 min (44 atoms, 6 k-points, bands at 14 k-points) on 16 vCPUs, summing to 8.6 min.", "r²SCAN+rVV10 single point with band energies, 2 runs (4 atoms, bands at 1 k-point): 4 s (48 k-points) and 4 s (75 k-points) on 4 vCPUs (AMD EPYC).", "HSE06 single point with band energies (4 atoms, 48 k-points, bands at 3 k-points): 8 s on 16 vCPUs (AMD EPYC).", "HSE06 single point, 3 runs (cell with vacuum): from 98 s (28 atoms, 2 k-points) to 6.0 min (28 atoms, 4 k-points) on 16 vCPUs (AMD EPYC), summing to 10 min.", "Together these used 13 vCPU-hours.", "These runs were for 3 cuts of its faces together."]}}